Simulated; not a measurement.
{"formula": "Na2SeO3", "space_group": "P2_1/c", "property": "band gap under pressure", "method": {"name": "r²SCAN, from cells of slightly less and more volume with the shape and atoms relaxed, at 0 K", "program": "dft", "known_error": "In our tests of r²SCAN on nine mostly stiff crystals without moments, the gap's dE/d ln V was on average 1.0 eV from the measured one and its dE/dP 7 meV per GPa, though a soft crystal's error per GPa can be many times that."}, "notes": ["The remaining notes are on the crystal's structure and ground state.", "The gap in r²SCAN is typically 20 to 30% too narrow, by our tests."], "caution": "Some of these results are doubtful; see the notes after them.", "values": {"gap_slope_with_pressure_meV_per_GPa": -12.2, "gap_slope_with_log_volume_eV": 0.44, "least_direct_gap_slope_with_log_volume_eV": 0.34, "hydrostatic_bulk_modulus_GPa": 36.3}, "structure": {"cell": {"a": 4.865, "b": 9.942, "c": 6.816, "beta": 91.17}, "sites": [["Na", "4e", 0.2395, 0.087, 0.1497], ["Na", "4e", 0.2576, 0.7468, 0.0884], ["Se", "4e", 0.2761, 0.0836, 0.6872], ["O", "4e", 0.2181, 0.21, 0.8526], ["O", "4e", 0.2531, 0.558, 0.3302], ["O", "4e", 0.3779, 0.5995, 0.837]], "relaxed_in": "r²SCAN", "starting_structure": "a measured one from the Crystallography Open Database"}, "ground_state": {"method": "r²SCAN", "program": "dft", "energy_above_hull_meV_per_atom": 0, "band_gap_eV": 4.76, "magnetic_order": "none"}, "notes_on_the_results": {"notes": ["With 2% less and more volume (steps of 0.02 in ln V), and the shape and atoms relaxed, the pressure changes by +0.76 and −0.69 GPa, which is a bulk modulus of 36.3 GPa. Each 1% of volume changes a by 0.32%, b by 0.22% and c by 0.46%, and the angles too.", "The r²SCAN gap changes by −9 meV when squeezed and by +9 meV when stretched, so dE/d ln V is 0.44 eV and dE/dP is −12.2 meV per GPa.", "The least direct gap changes by −7 meV when squeezed and by +7 meV when stretched, so its dE/d ln V is 0.34 eV and its dE/dP is −9.3 meV per GPa.", "A slope of under 1 eV in the volume is within the method's error, so even its sign is unsure."]}, "run_times": {"this_property": ["r²SCAN relaxation in a fixed cell, 9 runs (24 atoms, 120 k-points): from 14 s (2 steps) to 31 s (5 steps) on 16 vCPUs (AMD EPYC), summing to 3.4 min.", "r²SCAN single point with band energies, 3 runs (24 atoms, 36 k-points, bands at 52 k-points): 9 to 10 s each on 16 vCPUs (AMD EPYC), summing to 28 s.", "Together these used 61 vCPU-minutes."]}}